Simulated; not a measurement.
{"formula": "CuZnPu2O8", "space_group": "Cmmm", "property": "effective masses", "method": {"name": "r²SCAN without spin–orbit coupling or phonons, as the bare bands' conductivity masses, averaged over each edge's carriers at 300 K", "program": "The DFT code and BoltzTraP2 26.3.1", "known_error": "We have no test on magnets or on f bands, whose masses depend strongly on the functional."}, "notes": ["A carrier's mass is the harmonic mean over directions.", "The distance to the next band is the least at one k-point, among the states within 0.1 eV of the edge.", "The masses are averaged over magnetic domains.", "A density-of-states mass is that of one band with both spins which would hold as many carriers.", "The moments are held in their order, which a real crystal may have lost at 300 K. Another order, even of nearly the same energy, can halve or double a heavy mass.", "In reality an actinide's 5f bands are much changed by spin–orbit coupling and by correlation, which are left out, so the figures for any edge that is made of them are only a rough guide.", "Coordinates of k are in the reciprocal axes of the conventional cell.", "The remaining notes are on the crystal's structure and ground state.", "A partly filled 5f shell has several states in r²SCAN, and a calculation can end in one that is up to 0.1 eV per atom above the lowest, with another gap and another ranking of the magnetic orders.", "r²SCAN puts the filled 5f levels of plutonium too high and the empty ones too low, so the real gap may be much wider than r²SCAN's, as it was by 1.5 to 2 eV in our tests of three dioxides.", "r²SCAN can choose the wrong magnetic order, or give one to a crystal that really has none."], "caution": "Some of these results are doubtful; see the notes after them.", "values": {"electron_mass_mₑ": 2.0, "electron_masses_by_direction_mₑ": {"along b": 1.3, "along a": 1.8, "along c": 4.5}, "electron_density_of_states_mass_mₑ": 1.7, "effective_density_of_conduction_states_at_300_K_per_cm3": 5.4e+19, "conduction_bottom_at": "zone-boundary point k = (0, 1, 0)", "distance_to_the_next_conduction_band_of_its_spin_eV": 0.49, "distance_to_the_conduction_bottom_of_the_other_spin_eV": 1.13, "hole_mass_mₑ": 2.5, "hole_masses_by_direction_mₑ": {"along c": 0.97, "along b": 11, "along a": 15}, "hole_density_of_states_mass_mₑ": 4.5, "effective_density_of_valence_states_at_300_K_per_cm3": 2.4e+20, "valence_top_at": "near k = (0.45, 0.53, 0.37)", "distance_to_the_next_valence_band_of_its_spin_eV": 0.04, "distance_to_the_valence_top_of_the_other_spin_eV": 0.41}, "structure": {"cell": {"a": 6.366, "b": 6.512, "c": 7.025}, "sites": [["Cu", "2a", 0, 0, 0], ["Zn", "2d", 0, 0, 0.5], ["Pu", "4l", 0, 0.5, 0.2492], ["O", "4g", 0.2952, 0, 0], ["O", "4h", 0.299, 0, 0.5], ["O", "8n", 0, 0.2109, 0.2488]], "relaxed_in": "r²SCAN", "starting_structure": "a calculated one from the Alexandria database"}, "ground_state": {"method": "r²SCAN", "program": "dft", "energy_above_hull_meV_per_atom": 70, "magnetic_order": "ferrimagnetic", "kind_of_order_is_decided_in_this_method": false}, "notes_on_the_results": {"notes": ["HSE06 puts the conduction bottom at zone-boundary point k = (0, 1, 0.5), so the electrons' masses may differ from these.", "The gap of these bands, 0.27 eV, is well under HSE06's, 2.22, so their edges may be other states than the real ones, or have other shapes.", "The real crystal may be a metal, without these band edges.", "The remaining notes are on the crystal's structure and ground state.", "The ground state's moments on plutonium are the spins alone, without the orbital moments that spin–orbit coupling brings. The real moments on plutonium, and their order, may be quite different, or they may vanish.", "The magnetic order is undecided, since the lowest states are too close to rank with confidence.", "The gap depends on the order: in r²SCAN and on the same k-points, another state, with opposed spins and no net moment, has a gap that is 0.40 eV wider.", "A distortion to a lower symmetry strains the crystal by up to 0.8% and shifts atoms by up to 0.09 Å, which is averaged out in the structure that is given."]}, "run_times": {"this_property": ["r²SCAN single point with band energies, 6 runs (12 atoms, 256 k-points, spin-polarised): from 55 s (bands at 115 k-points) to 2.8 min (bands at 263 k-points) on 16 vCPUs, summing to 11 min.", "BoltzTraP2, band interpolation and Boltzmann transport (12 atoms, 7 bands, 627 irreducible k-points): 10 s on 4 vCPUs (AMD EPYC).", "Together these used 2.8 vCPU-hours."]}}